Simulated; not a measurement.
{"formula": "K2AgAs3Se6", "space_group": "P2_1/c", "property": "point defect", "of": {"defect": "As on Ag's site"}, "method": {"name": "HSE06 supercell at one k-point, with the atoms held where r²SCAN+rVV10 left them after a search in PBEsol, and corrected for its size", "program": "VASP 6.6.1, with our DFT code for the band gap and the permittivities, and pydefect 0.10.1 for the correction"}, "notes": ["Charges from +4 to 0 were calculated, in a supercell of 96 atoms whose images lie 14.7 Å apart. There, at one mean-value k-point, away from Γ, VASP relaxed 18 defect structures with PBEsol, and then, with r²SCAN+rVV10, the best at each charge that the defect held. A relaxation stops, often at its first step in the second functional, once it is predicted to gain under 4 meV more in the first or 8 meV in the second, and that gain is counted. One that runs out of steps may have up to 50 meV left. The size correction (after Kumagai and Oba) uses a static permittivity of 8.9 to 11.8 by axis.", "Only the nearest neighbours are listed, so longer bonds may be left out.", "The remaining notes are on the crystal's structure and ground state.", "r²SCAN+rVV10 puts Cu's and Ag's filled d levels too high, so such a compound's gap is typically 0.6 to 1.1 eV too narrow, and can close."], "caution": "Some of these results are doubtful; see the notes after them.", "values": {"host_band_gap_eV": 2.14, "stable_charges": [2, 0], "further_charges_may_be_stable": true, "transition_levels": [{"charges": "+2/0", "above_valence_band_eV": 0.75, "below_conduction_band_eV": 1.39}]}, "structure": {"cell": {"a": 12.598, "b": 7.504, "c": 17.93, "beta": 127.96}, "sites": [["K", "4e", 0.0846, 0.1175, 0.2399], ["K", "4e", 0.2813, 0.6331, 0.6133], ["Ag", "4e", 0.0266, 0.0097, 0.4269], ["As", "4e", 0.2816, 0.0919, 0.6575], ["As", "4e", 0.3341, 0.558, 0.3699], ["As", "4e", 0.3863, 0.169, 0.5066], ["Se", "4e", 0.0889, 0.2234, 0.056], ["Se", "4e", 0.1527, 0.6924, 0.229], ["Se", "4e", 0.2158, 0.0943, 0.9196], ["Se", "4e", 0.2522, 0.5844, 0.959], ["Se", "4e", 0.3839, 0.2098, 0.8142], ["Se", "4e", 0.4582, 0.2426, 0.6644]], "relaxed_in": "r²SCAN+rVV10", "starting_structure": "a measured one from the Crystallography Open Database"}, "ground_state": {"method": "r²SCAN+rVV10", "program": "our DFT code", "energy_above_hull_meV_per_atom": 0, "magnetic_order": "none"}, "notes_on_the_results": {"notes": ["VASP then ran HSE06 on three of the defect's structures and on the perfect cell, with the atoms held. Those are the states that were stable in r²SCAN or might become so, and the hybrid hasn't tested any other charge. The valence-band top is the perfect cell's highest level, moved by r²SCAN's step from its k-point to the true top, and the gap of 2.1 eV is HSE06's by our DFT code.", "As the Fermi level rises through the gap, the defect's charge goes from +2 to 0. (+2/0) lies 0.75 eV above the valence-band top and 1.39 eV below the conduction-band bottom. It takes more than one electron at once, but there the charge +1 lies 0.08 eV higher, so near that a negative U isn't shown. No negative state was found to be stable in the gap.", "Counting from the valence-band top, the study from r²SCAN+rVV10's energies, in the same gap, has (+2/0) at 0.66 eV.", "At a charge of +2, it has 4 Se at 2.44 to 2.68 Å, where Ag had 4 Se at 2.63 to 2.78 Å and 1 Ag at 3.08 Å (of which 1 Ag is now 3.56 Å away), and lies 0.6 Å off the site, and one Se atom has moved 0.8 Å towards the defect's site. At a charge of 0, it has 3 Se at 2.43 to 2.95 Å and 1 As at 2.64 Å, where Ag had 4 Se at 2.63 to 2.78 Å and 1 Ag at 3.08 Å (of which 1 Ag is now 3.42 Å away and 1 Se is now 3.02 Å away), and lies 0.7 Å off the site.", "No run was made at a negative charge, since the search stops where PBEsol shows no level of the defect's own for more electrons, so such a state isn't ruled out."], "on_the_method": {"known_error": "This sort of defect wasn't checked systematically, but donors' levels deeper than 0.1 eV were 0.3 eV from measured ones on average, and anion vacancies' 0.5 eV."}}, "run_times": {"this_property": ["Our DFT code, r²SCAN single point, 2 runs (48 atoms): 25 s (12 k-points) and 40 s (32 k-points) on 16 vCPUs (Intel Xeon).", "Our DFT code, r²SCAN single point with band energies, 4 runs (48 atoms): from 31 s (18 k-points, bands at 4 k-points) to 2.2 min (12 k-points, bands at 55 k-points) on 16 vCPUs, summing to 5.6 min.", "Our DFT code, HSE06 single point with band energies (48 atoms, 4 k-points, bands at 3 k-points): 1.8 h on 32 vCPUs (Intel Xeon).", "Our DFT code, r²SCAN DFPT Γ-point phonons, permittivity and Born charges with their ground state (48 atoms, 12 k-points, further k-points of its own for the field's response): 22 min on 16 vCPUs (Intel Xeon).", "pydefect, finite-size charge corrections, 17 runs: 2 to 3 s each on 4 vCPUs, summing to 48 s.", "Its runs, timed or not, include those on the perfect crystal, and the semilocal search for the defect's structures."]}}